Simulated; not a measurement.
{"formula": "Sc2ZrAu2", "space_group": "P4/mbm", "property": "Bader charges", "method": {"name": "r²SCAN, with Bader's analysis of the density", "program": "our DFT code", "known_error": "In our tests on over 100 crystals, our DFT code's and VASP's mean charges of an element differed by 0.01 e in the median, and by about 0.3 e at most, in perchlorates, where our DFT code's match a calculation with all the electrons."}, "notes": ["A Bader charge is not an oxidation state: in a salt it's usually smaller, and in an alloy it also counts how the atoms share the space.", "Our own script averages the atoms' charges, and gives any maximum of the density on a bond between two like atoms of a non-metal or metalloid to those atoms.", "Electrons between the atoms, as in an electride, count as an atom's unless the density has a maximum there.", "The values leave out spin–orbit coupling."], "structure": {"cell": {"a": 7.787, "c": 3.406}, "sites": [["Sc", "4g", 0.1642, 0.6642, 0], ["Zr", "2b", 0, 0, 0.5], ["Au", "4h", 0.3663, 0.8663, 0.5]], "relaxed_in": "r²SCAN", "starting_structure": "a calculated one from the Alexandria database"}, "values": {"mean_charges_e": {"Sc": 1.59, "Zr": 0.79, "Au": -1.98}, "mean_basin_volumes_Å3": {"Sc": 11.4, "Zr": 21.9, "Au": 29.3}}, "ground_state": {"method": "r²SCAN", "program": "our DFT code", "energy_above_hull_meV_per_atom": 66, "magnetic_order": "none"}, "run_times": {"this_property": ["Our DFT code, r²SCAN single point with Bader charges (10 atoms, 450 k-points): 58 s on 4 vCPUs (Intel Xeon)."]}}